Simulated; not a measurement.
{"formula": "HgCd2Te2Se", "space_group": "Cmc2_1", "property": "point defect", "of": {"defect": "N on Se's site"}, "method": {"name": "HSE06 supercell at one k-point, with the atoms held where r²SCAN+rVV10 left them after a search in PBEsol, and corrected for its size", "program": "VASP 6.6.1, with our DFT code for the band gap and the permittivities, and pydefect 0.10.1 for the correction"}, "notes": ["Charges from +1 to −1 were calculated, in a supercell of 48 atoms whose images lie 10.8 Å apart. There, at one mean-value k-point, away from Γ, VASP relaxed ten defect structures with PBEsol, and then, with r²SCAN+rVV10, the best at each charge that the defect held. A relaxation stops, often at its first step in the second functional, once it is predicted to gain under 4 meV more in the first or 8 meV in the second, and that gain is counted. One that runs out of steps may have up to 50 meV left. The size correction (after Kumagai and Oba) uses a static permittivity of 12.6 to 13.7 by axis.", "Only the nearest neighbours are listed, so longer bonds may be left out.", "A shallow level's depth isn't the hybrid's own, since the model takes its mass and permittivity from the study in r²SCAN.", "The remaining notes are on the crystal's structure and ground state.", "Without spin–orbit coupling, a narrow gap in r²SCAN+rVV10 of a compound of Sb, Te, Hg or Tl can be too wide as well as too narrow.", "With spin–orbit coupling a gap in r²SCAN+rVV10 is usually too narrow, so it needn't be nearer the real one than the gap without."], "caution": "Some of these results are doubtful; see the notes after them.", "structure": {"cell": {"a": 13.528, "b": 7.801, "c": 7.404}, "sites": [["Hg", "4a", 0, 0.1631, 0], ["Cd", "8b", 0.158, 0.3232, 0.4751], ["Te", "8b", 0.1656, 0.3336, 0.8561], ["Se", "4a", 0, 0.1575, 0.361]], "relaxed_in": "r²SCAN+rVV10", "starting_structure": "a calculated one from the Alexandria database"}, "values": {"host_band_gap_eV": 1.01, "stable_charges": [0, -1], "transition_levels": [{"charges": "0/-1", "above_valence_band_eV": 0.03, "below_conduction_band_eV": 0.98, "kind": "shallow acceptor"}]}, "ground_state": {"method": "r²SCAN+rVV10", "program": "our DFT code", "energy_above_hull_meV_per_atom": 35, "magnetic_order": "none"}, "notes_on_the_results": {"notes": ["VASP then ran HSE06 on two of the defect's structures and on the perfect cell, with the atoms held. Those are the states that were stable in r²SCAN or might become so, and the hybrid hasn't tested any other charge. The valence-band top is the perfect cell's highest level, moved by r²SCAN's step from its k-point to the true top, and the gap of 1.0 eV is HSE06's by our DFT code. These values leave out spin–orbit coupling, which narrows the ground state's gap by 0.19 eV.", "As the Fermi level rises through the gap, the defect's charge goes from 0 to −1. (0/−1) is shallow: no deeper state of its hole was found, and a hydrogen-like model with a calculated band mass of 0.36 free-electron masses binds it by roughly 0.028 eV. No positive state was found to be stable in the gap.", "Counting from the valence-band top, the study from r²SCAN+rVV10's energies, in the same gap, has (0/−1) shallow, about 0.028 eV from the valence-band top by a hydrogen-like model.", "At a charge of −1, it has 2 Hg at 2.19 Å and 2 Cd at 2.19 Å, where Se had 2 Cd at 2.64 Å and 2 Hg at 2.67 to 2.70 Å.", "In HSE06 some of the charge is in a band at a charge of 0, so that state is left out.", "These further numbers aren't settled. A state at a charge of 0 isn't counted, since some of the charge is in a band. If it is counted, then by HSE06's own states, at 0 and −1, (0/−1) lies 0.06 eV above the valence-band top. The energy of so spread a hole depends on the cell. At its one k-point, the perfect crystal's highest filled level lies 0.16 eV below the valence-band top, and the hole gains up to 0.08 eV by exchange with itself."], "on_the_method": {"known_error": "Only two deep acceptors' levels were checked, which were 0.06 and 0.13 eV deeper than measured."}}, "run_times": {"this_property": ["Our DFT code, r²SCAN single point, 2 runs (12 atoms): 14 s (3×3×3 k-mesh) and 35 s (5×5×5 k-mesh) on 4 vCPUs (AMD EPYC).", "Our DFT code, r²SCAN single point with band energies (12 atoms, 72 k-points, bands at 76 k-points): 23 s on 16 vCPUs (AMD EPYC).", "Our DFT code, r²SCAN single point with band energies (12 atoms, 72 k-points, bands at 4 k-points): 23 s on 4 vCPUs (AMD EPYC).", "Our DFT code, HSE06 single point (12 atoms, 36 k-points): 2.3 min on 16 vCPUs (AMD EPYC).", "Our DFT code, r²SCAN single point with band energies (12 atoms, 60 k-points, bands at 4 k-points): 24 s on 4 vCPUs (AMD EPYC).", "Our DFT code, r²SCAN DFPT Γ-point phonons, permittivity and Born charges with their ground state (12 atoms, 5×5×5 k-mesh, further k-points of its own for the field's response): 3.7 min on 16 vCPUs (AMD EPYC).", "pydefect, finite-size charge corrections, 10 runs: 1 to 2 s each on 4 vCPUs (AMD EPYC), summing to 19 s.", "Its runs, timed or not, include those on the perfect crystal, and the semilocal search for the defect's structures."]}}